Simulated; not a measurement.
{"formula": "Cu3AsS4", "space_group": "Pmn2_1", "property": "point defect", "of": {"defect": "As on S's site", "site": ["S", "2a", 0, 0.1575, 0.3719]}, "method": {"name": "r²SCAN supercell at one k-point, searched from several starting structures in PBEsol, corrected for its size, and set against HSE06's band edges", "program": "VASP 6.6.1, with our DFT code for the band edges and the permittivity, and pydefect 0.10.1 for the correction", "known_error": "This sort of defect wasn't checked systematically, but donors' levels deeper than 0.1 eV were 0.4 eV from measured ones on average, and anion vacancies' 0.6 eV; formation energies were 0.5 eV off for Schottky and Frenkel pairs, nearly all in halides, and a like calculation of neutral oxygen vacancies was 0.8 eV off."}, "notes": ["Only the nearest neighbours are listed, so longer bonds may be left out.", "The remaining notes are on the crystal's structure and ground state.", "r²SCAN puts Cu's and Ag's filled d levels too high, so such a compound's gap is typically 0.6 to 1.1 eV too narrow, and can close."], "caution": "Some of these results are doubtful; see the notes after them.", "structure": {"cell": {"a": 7.373, "b": 6.407, "c": 6.127}, "sites": [["Cu", "2a", 0, 0.1595, 0], ["Cu", "4b", 0.2494, 0.3285, 0.5047], ["As", "2a", 0, 0.83, 0.498], ["S", "2a", 0, 0.1575, 0.3719], ["S", "2a", 0, 0.8268, 0.8646], ["S", "4b", 0.2489, 0.6626, 0.3747]], "relaxed_in": "r²SCAN", "starting_structure": "a measured one from the Crystallography Open Database"}, "values": {"host_band_gap_eV": 0.94, "stable_charges": null, "transition_levels": [{"charges": "0/-1", "above_valence_band_eV": null, "below_conduction_band_eV": null}], "formation_energy_with_fermi_level_at_valence_band_top_eV": {"0": null, "-1": null}, "formation_energy_with_fermi_level_in_mid_gap_eV": null, "growth_for_these_energies": {"favours_the_defect": "most", "chemical_potentials_from_elements_at_0_K_eV": {"As": -0.7, "S": 0.0}, "in_equilibrium_with": ["the phases into which the crystal would decompose, in its place", "solid Cu₉As₄S₁₂ (structure by analogy)", "solid CuS from our own calculations"]}}, "ground_state": {"method": "r²SCAN", "program": "our DFT code", "energy_above_hull_meV_per_atom": 24, "magnetic_order": "none"}, "notes_on_the_results": {"notes": ["Charges from +1 to −1 were calculated, in a supercell of 64 atoms whose images lie 11.5 Å apart. There, at one mean-value k-point, away from Γ, VASP relaxed eight defect structures with PBEsol, and then, with r²SCAN, the best at each charge that the defect held. A relaxation stops, often at its first step in the second functional, once it is predicted to gain under 4 meV more in the first or 8 meV in the second, and that gain is counted. One that runs out of steps may have up to 50 meV left. The size correction (after Kumagai and Oba) uses a static permittivity of 13.2 to 14.4 by axis, from our DFT code's perturbation theory with r²SCAN. That functional gives this crystal a direct gap of only 0.16 eV, so the permittivity is a rough one, from a coarse k-mesh that avoids the points of high symmetry. Of three sites it is on the one that is lowest at a charge of −1, by 0.01 and 0.08 eV in PBEsol. Its other charges were started only there, and on another site its levels may differ.", "Aligned by the mean electrostatic potential, HSE06's valence-band top lies 0.61 eV below r²SCAN's, and its conduction-band bottom 0.15 eV above r²SCAN's, whose gap is 0.18 eV with the supercell's settings. Unless it is said below, a deep level stays put while those edges move, so its depth changes by that edge's shift.", "The level (0/−1) isn't settled: at a charge of 0, not every starting structure settled in the search for a distortion that traps its hole. At a charge of +1 the hole has a wide orbital made of the band's own states, so that hole's energy is counted from the valence-band top, and moves with it from r²SCAN to HSE06. At a charge of −1 the electron has a wide orbital made of the band's own states, so that electron's energy is counted from the conduction-band bottom, and moves with it from r²SCAN to HSE06. It isn't clear whether one of its orbitals shifts with a band edge from r²SCAN to HSE06, which leaves its formation energy unsettled.", "At a charge of −1, it has 3 Cu at 2.33 Å and 1 As at 2.32 Å, where S had 1 As at 2.24 Å and 3 Cu at 2.29 Å. At a charge of +1, it has 3 Cu at 2.30 to 2.37 Å and 1 As at 2.39 Å, where S had 1 As at 2.24 Å and 3 Cu at 2.29 Å.", "These energies put the crystal 24 meV per atom above its competing phases of other formulas, which is within the functional's error, so it is taken as level with them, which narrows the chemical potentials' range or fixes them.", "Not every starting structure settled in the search for a distortion that traps a hole at a charge of −1, so a lower state at a charge of 0 may have been missed.", "These further numbers aren't settled. By r²SCAN's own states, at +1 and −1, (+1/−1) lies 0.25 eV above the valence-band top. A carrier in a wide orbital is counted from its band edge there, and moves with it from r²SCAN to HSE06. The energy of so spread an electron depends on the cell. At its one k-point, the perfect crystal's lowest empty level lies 0.19 eV above the conduction-band bottom. The energy of so spread a hole depends on the cell. At its one k-point, the perfect crystal's highest filled level lies 0.18 eV below the valence-band top. With a calculated band mass of 0.59 free-electron masses, a hydrogen-like model would bind the hole at a charge of 0 by roughly 0.043 eV.", "A separate search, for the crystal's doping limits, found this defect lower, with a formation energy at the valence-band top of 3.75 eV at a charge of −2, though perhaps on another site. So a stable charge or a level may be missing or wrong here. Whether a charge more positive than 0 is stable isn't known, since that turns on an energy that this method can't give.", "These numbers aren't settled, and are only for information. The charges that came out stable are +1 and −1. With the Fermi level at the valence-band top, the formation energy came out at 2.56 eV at a charge of +1, 3.01 eV or less at 0 and 3.05 eV at −1. A bound isn't a run's energy, but that of the next charge with a weakly bound carrier added. Counted from the valence-band top, the runs put the level (+1/−1) at 0.25 eV. In mid-gap the formation energy came out at 2.58 eV.", "Another form of this crystal is 2 meV per atom lower, so this one may be unstable to a distortion that this supercell can't hold."]}, "run_times": {"this_property": ["Our DFT code, r²SCAN single point (16 atoms, 36 k-points): 14 s on 4 vCPUs (AMD EPYC).", "Our DFT code, HSE06 single point with band energies, 2 runs (16 atoms, 54 k-points): 2.5 min (bands at 2 k-points) and 2.8 min (bands at 4 k-points) on 16 vCPUs (AMD EPYC).", "Our DFT code, HSE06 single point (16 atoms, 54 k-points): 87 s on 16 vCPUs (AMD EPYC).", "Our DFT code, r²SCAN single point with band energies (16 atoms, 64 k-points, bands at 4 k-points): 14 s on 4 vCPUs (AMD EPYC).", "Our DFT code, r²SCAN DFPT permittivity and Born charges with their ground state (16 atoms, 36 k-points): 4.2 min on 16 vCPUs (AMD EPYC).", "Our DFT code, r²SCAN DFPT Γ-point phonons with their ground state (16 atoms, 36 k-points): 45 min on 16 vCPUs (AMD EPYC).", "pydefect, finite-size charge corrections, 8 runs: 1 to 3 s each on 4 vCPUs, summing to 18 s.", "Its runs, timed or not, include those on the perfect crystal, and any on an element, but not those behind its hull of competing phases."]}}